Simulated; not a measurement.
{"formula": "Li5PS4F2", "space_group": "Amm2", "property": "relaxed structure and formation energy", "method": {"name": "r²SCAN", "program": "dft", "known_error": "On compounds other than oxides and halides in our tests, it missed measured formation enthalpies by 0.06 eV per atom and volumes by 1.6% on average. Its competing phases and elements may have used any of our builds. Put on one zero, their energies agreed within 0.13 meV per atom in nine of ten, but about one magnetic run in fifty ended in another state."}, "notes": ["A learned potential took the relaxation's first steps, and DFT finished it. No distortion of lower symmetry was looked for, except any that an order of spins or orbitals brings, so the crystal may be unstable against one.", "The hull is built from a list of measured and predicted phases of these elements, in the same method. Most of those were relaxed by a learned potential and then loosely by DFT, which in a few left the potential's cell as it was.", "A label such as Li1 counts that element's sites, in the structure's order.", "Our list of phases has no other structure of this formula, so none was compared.", "The gap in r²SCAN is typically 20 to 30% too narrow, by our tests."], "structure": {"cell": {"a": 6.666, "b": 9.895, "c": 5.429}, "sites": [["Li", "2a", 0, 0, 0], ["Li", "8f", 0.2062, 0.2147, 0.3772], ["P", "2b", 0.5, 0, 0.8488], ["S", "4c", 0.2399, 0, 0.6466], ["S", "4e", 0.5, 0.1651, 0.0728], ["F", "4d", 0, 0.1843, 0.1299]], "relaxed_in": "r²SCAN", "before_relaxation": {"source": "a calculated one from the Alexandria database", "space_group": "Amm2", "cell": {"a": 6.719, "b": 9.966, "c": 5.488}, "sites": [["Li", "2a", 0, 0, 0], ["Li", "8f", 0.2083, 0.2138, 0.385], ["P", "2b", 0.5, 0, 0.8544], ["S", "4c", 0.2412, 0, 0.6525], ["S", "4e", 0.5, 0.1653, 0.0765], ["F", "4d", 0, 0.1842, 0.1344]]}}, "values": {"formation_energy_eV_per_atom": -1.724, "energy_above_hull_meV_per_atom": 53, "cohesive_energy_eV_per_atom": 3.79, "band_gap_eV": 2.6, "gap_is_direct": false, "least_direct_gap_eV": 2.83, "density_g_per_cm3": 2.15, "volume_Å3_per_atom": 14.92, "magnetic_order": "none", "dimensions_of_bonding": 3, "is_polar": true, "nearest_neighbours_Å": {"Li–F": 1.94, "P–S": 2.04}, "neighbours": {"Li1": "2 F at 1.96 Å (138° apart) and 2 S at 2.50 Å [LiF₂S₂, with angles of 80, 106 and 138°]", "Li2": "2 F at 1.94 and 2.18 Å (93° apart) and 3 S (1 at 2.53, 1 at 2.59 and 1 at 2.61 Å) [LiF₂S₃ square pyramid; 1 more S at 3.10 Å]", "P": "4 S (2 at 2.04 and 2 at 2.05 Å)", "S1": "1 P at 2.05 Å and 3 Li (1 at 2.50 and 2 at 2.59 Å)", "S2": "1 P at 2.04 Å and 4 Li (2 at 2.53 and 2 at 2.61 Å)", "F": "5 Li (2 at 1.94, 1 at 1.96 and 2 at 2.18 Å)"}, "shortest_distances_of_other_pairs_Å": {"Li–Li": 2.75}, "lowest_mixture_of_other_formulas": [{"formula": "Li3PS4", "space_group": "Pmn2_1", "share_of_atoms": 0.667, "formation_energy_eV_per_atom": -1.08, "structure_is_from": "OQMD"}, {"formula": "LiF", "space_group": "Fm-3m", "share_of_atoms": 0.333, "formation_energy_eV_per_atom": -3.171, "structure_is_from": "the Materials Project"}], "energy_above_that_mixture_meV_per_atom": 53}, "notes_on_the_results": {"notes": ["Through its 2 S and 2 F, Li1 shares corners with 12 Li (Li–F/S–Li 102 to 113°) and 2 P. Through its 3 S and 2 F, Li2 shares edges with 4 Li, and corners with 8 Li (Li–F/S–Li 102 to 144°) and 3 P. Through its 4 S, P shares corners with 14 Li.", "The formation energy is relative to bcc Li, black P (measured enthalpies usually start from red P or else from white P, which lies higher), orthorhombic S₈ and F₂ molecules.", "No moments survive from a start with parallel spins.", "The band gap is indirect, from a point near k = (0.5, 1, 0.2) to the zone-boundary point k = (0, 1, 0). The least direct gap lies at a point near k = (0, 1, 0.07). Here k is in the reciprocal axes of the conventional cell."]}, "run_times": {"relaxation_and_ground_state": ["The learned potential PET-MAD, first guess at the structure, which DFT may not use (12 atoms): 13 s on 4 vCPUs (AMD EPYC).", "r²SCAN single point, 2 runs (12 atoms): 12 s (240 k-points) and 23 s (72 k-points, spin-polarised) on 4 vCPUs.", "r²SCAN relaxation (12 atoms, 72 k-points, 5 steps): 13 s on 4 vCPUs (Intel Xeon).", "r²SCAN single point with band energies, 2 runs (12 atoms, 72 k-points): 15 s (bands at 20 k-points) and 19 s (bands at 77 k-points) on 4 vCPUs (Intel Xeon).", "Together these used 6.3 vCPU-minutes."]}}